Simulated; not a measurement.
{"formula": "Rb2NiBr4Cl2", "space_group": "I4/mmm", "property": "Bader charges", "method": {"name": "r²SCAN+U+rVV10 (U = 2.4 eV on Ni), with Bader's analysis of the density", "program": "our DFT code", "known_error": "In our tests on over 100 crystals, our DFT code's and VASP's mean charges of an element differed by 0.01 e in the median, and by about 0.3 e at most, in perchlorates, where our DFT code's match a calculation with all the electrons."}, "notes": ["A Bader charge is not an oxidation state: in a salt it's usually smaller, and in an alloy it also counts how the atoms share the space.", "Our own script averages the atoms' charges, and gives any maximum of the density on a bond between two like atoms of a non-metal or metalloid to those atoms.", "Electrons between the atoms, as in an electride, count as an atom's unless the density has a maximum there.", "The remaining notes are on the crystal's structure and ground state.", "r²SCAN+U+rVV10 can choose the wrong magnetic order, or give one to a crystal that really has none."], "caution": "The crystal's structure or ground state is in some doubt; see the notes after the results.", "values": {"mean_charges_e": {"Rb": 0.86, "Ni": 1.0, "Br": -0.4, "Cl": -0.57}, "mean_basin_volumes_Å3": {"Rb": 26.1, "Ni": 9.6, "Br": 32.3, "Cl": 28.8}}, "structure": {"cell": {"a": 6.876, "c": 10.527}, "sites": [["Rb", "4d", 0, 0.5, 0.25], ["Ni", "2a", 0, 0, 0], ["Br", "8h", 0.252, 0.252, 0], ["Cl", "4e", 0, 0, 0.2158]], "relaxed_in": "r²SCAN+U+rVV10 (U = 2.4 eV on Ni)", "starting_structure": "a calculated one from the Alexandria database"}, "ground_state": {"method": "r²SCAN+U+rVV10", "program": "our DFT code", "energy_above_hull_meV_per_atom": 132, "magnetic_order": "ferromagnetic"}, "notes_on_the_results": {"notes": ["The remaining notes are on the crystal's structure and ground state.", "The crystal comes out as a metal with its U, which suits insulators: a U favours moments, and an order of charges or orbitals that would open a gap can be missed."]}, "run_times": {"this_property": ["Our DFT code, r²SCAN+U+rVV10 single point with Bader charges (9 atoms, 400 k-points, spin-polarised): 32 s on 16 vCPUs (Intel Xeon)."]}}